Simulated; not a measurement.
{"material": "Al0.67Sc0.33N with B on 8.33% of the cation sites, as a (0001) film at 0% biaxial strain", "series": ["Wurtzites with 4 B on cation sites, in a cell of 48 formula units, as a film at 0% strain: the host changes", "Al0.67Sc0.33N with 4 X on cation sites, in a cell of 48 formula units, as a film at 0% strain: the element X changes", "Al0.67Sc0.33N with n B on cation sites, in a cell of 48 formula units, as a film at 0% strain: the number n changes", "Al0.67Sc0.33N with 4 B on cation sites, in a cell of 48 formula units, as a film: the strain changes"], "method": "Plane-wave PAW DFT in our DFT code, with static nuclei, in a neutral periodic cell of 48 formula units, Al28Sc16B4N48. Structures were searched with the learned potential PET-MAD, which also proposed the steps, and relaxed on r²SCAN+rVV10's forces at the k-point (¼, ¼, ¼). Values in r²SCAN, PBEsol and LDA are each relaxed again in that functional, on its own lattice, and HSE06's are single points on the r²SCAN+rVV10 structures. Energies, gaps and charges are taken on four k-points that include Γ, after a search for lower electronic states, which also tries spin in the main method, and in the others if the gap is narrow. A gap is between the last filled and the first empty level there, a defect's included. The smooth cutoff is centred at 570 eV, or 510 eV in HSE06. The film is a bulk cell with no surfaces, whose plane is held at this strain from the same composition's stress-free wurtzite phase (positive is tensile). Its height is free. The cations are in one fixed quasi-random arrangement. Coordinations are Hoppe's effective ones, with their weighted bond lengths. The dopants' and vacancies' sites aren't searched again in the reversed state, so it can differ in energy. Uniform reversal is a climbing elastic band on which the columns of atoms along c are held in step. The atoms are otherwise free. A barrier is its top over the starting state. That top wasn't tested for a second unstable direction, so a lower way may lie beside it. The polarisation is half the charge that a reversal moves along c, by Berry phases. Those phases, and the images' and the reversed state's energies, are at (¼, ¼, ¼). The steepest slope is the field along c at which the band's own path would run downhill throughout. Nothing is relaxed in a field, so it only estimates the intrinsic coercive field. Real films switch by nuclei and moving walls, at lower fields. The free path holds no atoms, and its barrier depends on the cell's size. It was searched with PET-MAD, on which its way between the saddles rests. The other methods have only the saddle that is highest in the main one.", "known_errors": ["The checks against measurements give mean differences, for r²SCAN+rVV10 unless another method is named. Our marks were set beforehand. A value's is in brackets, and changes between compositions or stresses have to be within 50% of their size, with 80% going the right way.", "The polarisation, against the remanent one of AlScN, AlBN, AlYN, AlGdN, GaScN and ZnMgO films: 7% off on 15 values (mark 10%); the changes are 37% off; 6 of 6 go the right way. This met our marks.", "The steepest slope of a uniform reversal's energy against its polarisation, in stress-free cells, against alloy films' coercive fields: 4.0 times as large on 9 values (mark 50%). This missed our marks. In clamped AlScN it's 6 times. Films switch by nuclei and moving walls.", "That slope's relative changes, against those of coercive fields: the changes are 39% off; 12 of 14 go the right way. This met our marks.", "Barriers have no measured values. Other dopants weren't checked, nor the effects of vacancies.", "VASP's r²SCAN+rVV10 differs by 1% on 6 barriers (of 228 meV per formula unit on average).", "In undoped crystals, on 24 barriers (of 409 meV per formula unit on average), the differences from the RPA are 3% for r²SCAN+rVV10, 4% for r²SCAN, 8% for PBEsol, 4% for LDA and 2% for HSE06.", "The free path is searched twice, the second time harder, and the lower sound one is kept. ", "Our DFT code warns that the Berry phases' mesh is coarse, but 2×2×4 k-points changed 7 polarisations by 0.2% at most.", "Another quasi-random arrangement of the dopants changed 12 uniform barriers by 4% on average, and 19 meV per formula unit at most."], "starting_state": {"r²SCAN+rVV10": {"a_A": 3.245, "c_A": 4.92, "c_over_a": 1.516, "mean_u": 0.4027, "least_and_most_buckling_of_a_column_A": [-0.09, 0.8], "volume_per_cation_site_A3": 22.43, "by_element": {"Al": {"coordination": 4.0, "bond_A": 1.901, "bader_charge_e": 2.49}, "Sc": {"coordination": 4.1, "bond_A": 2.088, "bader_charge_e": 1.89}, "B": {"coordination": 2.9, "bond_A": 1.508, "bader_charge_e": 2.25}, "N": {"coordination": 3.1, "bond_A": 1.843, "bader_charge_e": -2.27}}, "mean_stress_in_the_plane_GPa": 0.0}, "gap_eV": {"r²SCAN+rVV10": 2.78, "HSE06": 3.64}}, "uniform_reversal": {"by the layered hexagonal structure": {"motion": "Each buckled layer flattens, and buckles the other way.", "barrier_meV_per_formula_unit": {"r²SCAN+rVV10": 203.1, "r²SCAN": 213.2, "PBEsol": 162.5, "LDA": 156.2, "HSE06": 204.4}, "polarisation_uC_per_cm2": {"r²SCAN+rVV10": 98.1, "r²SCAN": 99.1, "PBEsol": 95.5, "LDA": 95.4}, "steepest_slope_as_a_field_there_and_back_MV_per_cm": {"r²SCAN+rVV10": [24.2, 29.3], "r²SCAN": [25.7, 30.3], "PBEsol": [19.0, 25.1], "LDA": [17.7, 22.5]}, "reversed_state's_energy_meV_per_formula_unit": {"r²SCAN+rVV10": 23.2, "r²SCAN": 23.0, "PBEsol": 19.7, "LDA": 19.7}, "r²SCAN+rVV10": {"anions'_mean_travel_against_the_cations_A": 0.905, "effective_charge_of_an_anion_over_that_travel_e": -3.04, "images": {"charge_switched_uC_per_cm2": [0.0, 5.0, 12.2, 23.9, 40.9, 68.1, 104.7, 128.9, 154.6, 173.2, 183.1, 190.6, 196.2], "energy_meV_per_formula_unit": [0.0, 7.7, 30.3, 67.7, 120.6, 173.9, 202.6, 189.5, 146.0, 97.2, 58.7, 30.6, 23.2], "largest_force_left_eV_per_A": 0.06}}, "top": {"r²SCAN+rVV10": {"a_A": 3.245, "c_A": 4.499, "c_over_a": 1.386, "mean_u": 0.5007, "least_and_most_buckling_of_a_column_A": [-0.39, 0.38], "volume_per_cation_site_A3": 20.52, "by_element": {"Al": {"coordination": 3.7, "bond_A": 1.873, "bader_charge_e": 2.51}, "Sc": {"coordination": 4.4, "bond_A": 2.059, "bader_charge_e": 1.85}, "B": {"coordination": 2.9, "bond_A": 1.522, "bader_charge_e": 2.21}, "N": {"coordination": 3.2, "bond_A": 1.84, "bader_charge_e": -2.27}}, "mean_stress_in_the_plane_GPa": -18.2}, "gap_eV": {"r²SCAN+rVV10": 1.83, "HSE06": 2.61}}}}, "lowest_free_path_found": {"search": "PET-MAD relaxed 10 paths, towards 1 reversed state. The one that was kept, by its r²SCAN+rVV10 top, began as the route by the layered hexagonal structure, taken by single columns. It has 17 high summits in PET-MAD, of which r²SCAN+rVV10 refined 1.", "barrier_meV_per_formula_unit": {"r²SCAN+rVV10": 52.2, "r²SCAN": 49.8, "PBEsol": 49.1, "LDA": 50.8, "HSE06": 48.4}, "PET-MAD": {"deepest_well_on_the_way_under_both_polar_states_meV_per_formula_unit": 4}, "r²SCAN+rVV10": {"barrier_eV_per_cell": 2.51, "barrier_over_the_lowest_uniform_one": 0.26, "columns_at_the_top": {"under a fifth of the way": 7, "on their way": 3, "over four fifths of the way": 14}}, "top": {"r²SCAN+rVV10": {"a_A": 3.245, "c_A": 4.973, "c_over_a": 1.533, "mean_u": 0.5145, "least_and_most_buckling_of_a_column_A": [-0.73, 0.59], "volume_per_cation_site_A3": 22.68, "by_element": {"Al": {"coordination": 3.9, "bond_A": 1.897, "bader_charge_e": 2.5}, "Sc": {"coordination": 4.0, "bond_A": 2.085, "bader_charge_e": 1.89}, "B": {"coordination": 3.0, "bond_A": 1.507, "bader_charge_e": 2.25}, "N": {"coordination": 3.2, "bond_A": 1.845, "bader_charge_e": -2.27}}, "mean_stress_in_the_plane_GPa": -0.1}, "gap_eV": {"r²SCAN+rVV10": 2.84, "HSE06": 3.7}}}, "changes": {"from": "Al0.67Sc0.33N with B on 8.33% of the cation sites, stress-free", "the barrier to uniform reversal by the layered hexagonal structure, in meV per formula unit": {"r²SCAN+rVV10": 80.1, "r²SCAN": 82.4, "PBEsol": 69.0, "LDA": 75.2, "HSE06": 80.2, "methods_agree_on_the_sign": "yes"}, "the barrier on the lowest free path found, in meV per formula unit": {"r²SCAN+rVV10": 0.1, "r²SCAN": 0.1, "PBEsol": 0.0, "LDA": 0.2, "HSE06": 0.0, "methods_agree_on_the_sign": "too close to tell"}, "the polarisation that reverses by the layered hexagonal structure, in μC/cm²": {"r²SCAN+rVV10": -0.9, "r²SCAN": -1.1, "PBEsol": -1.0, "LDA": -0.9, "methods_agree_on_the_sign": "yes"}}, "r²SCAN+rVV10_structure_at_the_top_by_the_layered_hexagonal_structure": {"cell_A": [[9.735, 0.0, 0.0], [0.0, 11.241, 0.0], [0.0, 0.0, 8.999]], "fractional_positions": {"Al": "0.0033 0.0153 0.9664; 0.1617 0.2563 0.9912; 0.9943 0.1647 0.2224; 0.9948 0.0119 0.4810; 0.1566 0.2454 0.4528; 0.9857 0.1877 0.7229; 0.1613 0.9236 0.2257; 0.9895 0.5042 0.4780; 0.0028 0.6637 0.7149; 0.1640 0.9277 0.7239; 0.3305 0.1647 0.2229; 0.5038 0.4089 0.2363; 0.5057 0.2470 0.4745; 0.3414 0.4974 0.9649; 0.5114 0.7310 0.9706; 0.5100 0.9152 0.2293; 0.5136 0.7458 0.4827; 0.5150 0.9111 0.7218; 0.8250 0.2518 0.9915; 0.6674 0.1598 0.2253; 0.6789 0.9987 0.4766; 0.8283 0.2559 0.4561; 0.6714 0.1660 0.7241; 0.8479 0.9149 0.2256; 0.6861 0.4927 0.4796; 0.8332 0.7545 0.4819; 0.6838 0.6559 0.7184; 0.8448 0.9180 0.7229", "Sc": "0.1612 0.4284 0.2319; 0.0066 0.4768 0.9198; 0.1533 0.7493 0.9820; 0.1606 0.7607 0.4783; 0.3426 0.9934 0.9730; 0.5006 0.2565 0.9811; 0.3450 0.0023 0.4777; 0.3161 0.1801 0.7265; 0.5228 0.4186 0.7256; 0.3331 0.6679 0.2285; 0.3369 0.4918 0.4946; 0.3349 0.6715 0.7285; 0.6789 0.9920 0.9742; 0.8463 0.4280 0.2043; 0.8388 0.7367 0.9681; 0.6799 0.6646 0.2334", "B": "0.1178 0.4003 0.6531; 0.9998 0.6809 0.2691; 0.7870 0.3992 0.7730; 0.6553 0.4994 0.0177", "N": "0.0004 0.0066 0.2271; 0.1605 0.2388 0.2326; 0.9879 0.1734 0.4809; 0.1471 0.4077 0.4770; 0.0017 0.0190 0.7286; 0.1383 0.2832 0.7184; 0.9949 0.1813 0.9721; 0.1851 0.4138 0.9955; 0.0025 0.5488 0.2335; 0.1373 0.7551 0.2330; 0.9883 0.6663 0.4749; 0.1572 0.9379 0.4765; 0.0255 0.4952 0.6923; 0.1538 0.7659 0.7204; 0.0014 0.6467 0.9241; 0.1576 0.9281 0.9811; 0.3409 0.9973 0.2289; 0.5000 0.2425 0.2319; 0.3304 0.1833 0.4773; 0.5245 0.4087 0.4791; 0.3421 0.9916 0.7269; 0.5075 0.2409 0.7296; 0.3174 0.1716 0.9775; 0.5200 0.4356 0.9864; 0.3476 0.4923 0.2412; 0.5087 0.7566 0.2337; 0.3440 0.6744 0.4833; 0.5237 0.9085 0.4843; 0.3392 0.4932 0.7257; 0.5259 0.7453 0.7279; 0.3399 0.6618 0.9811; 0.5129 0.8916 0.9755; 0.6773 0.9945 0.2325; 0.8310 0.2424 0.2180; 0.6703 0.1636 0.4755; 0.8415 0.4131 0.4532; 0.6787 0.0015 0.7251; 0.8190 0.2748 0.7347; 0.6723 0.1661 0.9820; 0.7958 0.4181 0.9679; 0.6604 0.4898 0.2166; 0.8656 0.7519 0.2386; 0.6757 0.6590 0.4791; 0.8419 0.9185 0.4837; 0.7147 0.4935 0.7058; 0.8363 0.7521 0.7180; 0.6647 0.6315 0.9788; 0.8592 0.9146 0.9734"}}, "run_times": ["one route's r²SCAN+rVV10 relaxations and elastic bands in our DFT code, with starts and steps from PET-MAD (96 atoms): 1,523 s on 8 vCPUs (Intel Xeon).", "a search for paths with PET-MAD, and its r²SCAN+rVV10 saddles in our DFT code, 2 runs (96 atoms): 3,019 to 10,717 s each on 8 vCPUs (AMD EPYC, Intel Xeon).", "r²SCAN+rVV10 single points in our DFT code, with a search for lower electronic states and Bader charges (96 atoms): 863 s on 8 vCPUs (Intel Xeon).", "the phases, bands and saddle relaxed again in r²SCAN, in our DFT code, with steps from PET-MAD (96 atoms): 403 s on 8 vCPUs (AMD EPYC).", "r²SCAN single points in our DFT code, with a search for lower electronic states (96 atoms): 152 s on 8 vCPUs (AMD EPYC).", "the phases, bands and saddle relaxed again in PBEsol, in our DFT code, with steps from PET-MAD (96 atoms): 878 s on 8 vCPUs (Intel Xeon).", "PBEsol single points in our DFT code, with a search for lower electronic states (96 atoms): 40 s on 8 vCPUs (AMD EPYC).", "the phases, bands and saddle relaxed again in LDA, in our DFT code, with steps from PET-MAD (96 atoms): 451 s on 8 vCPUs (Intel Xeon).", "LDA single points in our DFT code, with a search for lower electronic states (96 atoms): 64 s on 8 vCPUs (Intel Xeon).", "HSE06 single points in our DFT code, with a search for lower electronic states (96 atoms): 683 s on 16 vCPUs (Intel Xeon).", "r²SCAN+rVV10 single points in our DFT code, with a search for lower electronic states and Berry phases (96 atoms): 475 s on 8 vCPUs (AMD EPYC).", "r²SCAN single points in our DFT code, with a search for lower electronic states and Berry phases (96 atoms): 508 s on 8 vCPUs (Intel Xeon).", "PBEsol single points in our DFT code, with a search for lower electronic states and Berry phases (96 atoms): 122 s on 8 vCPUs (Intel Xeon).", "LDA single points in our DFT code, with a search for lower electronic states and Berry phases (96 atoms): 75 s on 8 vCPUs (AMD EPYC)."]}